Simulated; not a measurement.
{"formula": "Ba3In4Al2", "space_group": "C2/m", "property": "orbital make-up of the electronic states", "method": {"name": "r²SCAN, with Löwdin's projections of the states", "program": "our DFT code", "known_error": "In our tests on 61 crystals, our DFT code and VASP agreed within 0.05 eV on a centre and 1 point on a share nine times in ten, but another choice of orbitals often changes a share by 10 to 60% of itself, and typically moves a centre by 0.1 eV, or by 0.3 for an early metal's d and 0.7 for a metal's p."}, "notes": ["Our DFT code projects the states on free atoms' orbitals, made orthogonal by Löwdin's method, and our own script averages over energy, so counts and shares are approximate.", "A shell's centre is the mean energy of the middle 80% of its filled states, over all its element's atoms, and its marks are the means around their 10% and 90% points. Its count includes its share of the bonds, so a formally empty shell has one too.", "Energies are from the Fermi level, and states are counted down to −17 eV. A shell may have gaps between its marks, so its centre is a mean and needn't be a level. Weight in a distant band can pull a mark far out, and the centre too.", "Densities of states are of both spins, and are converged to about 5%, except beside narrow peaks and in dips. Those at the Fermi level are averaged over about 0.1 eV, so beside a steep edge they take in its tail.", "The rest of the states lies in shells that aren't named, such as most elements' outer s, or in no orbital, as between the atoms. Most metals' empty p shells aren't projected on, so their neighbours' counts and shares take in part of that weight.", "The empty d shell of Ba is projected on for the shares, and not for the counts.", "The d shell of Ba is wide enough to take in part of the neighbours' states, so its weight at the Fermi level can be too high.", "These states are calculated without spin–orbit coupling, which would split Ba 5p and In 5p."], "values": {"filled_shells": {"Ba 5p": {"electrons_per_atom": 6.0, "centre_eV": -13.84, "lower_mark_eV": -14.0, "upper_mark_eV": -13.7}, "In 5s": {"electrons_per_atom": 1.2, "centre_eV": -5.6, "lower_mark_eV": -7.2, "upper_mark_eV": -2.7}, "In 5p": {"electrons_per_atom": 2.6, "centre_eV": -1.72, "lower_mark_eV": -5.9, "upper_mark_eV": -0.3}, "Al 3p": {"electrons_per_atom": 2.5, "centre_eV": -1.82, "lower_mark_eV": -6.2, "upper_mark_eV": -0.3}}, "states_at_the_fermi_level_per_eV_per_atom": 0.54, "mean_states_per_eV_per_atom_in_ranges_from_the_fermi_level": {"−1.5 to 0 eV": 0.76, "−0.3 to 0 eV": 0.65, "0 to 0.3 eV": 0.46, "0 to 1.5 eV": 0.41}, "shares_at_the_fermi_level_percent": {"In 5p": 47, "Ba 5d": 34, "Al 3p": 15, "In 5s": 1, "the rest": 3}, "states_at_the_fermi_level_per_eV_per_atom_of_its_element": {"Ba 5d": 0.55, "In 5s": 0.007, "In 5p": 0.58, "Al 3p": 0.38}}, "structure": {"cell": {"a": 13.375, "b": 4.77, "c": 9.813, "beta": 95.88}, "sites": [["Ba", "2a", 0, 0, 0], ["Ba", "4i", 0.3348, 0, 0.3353], ["In", "4i", 0.0579, 0, 0.3843], ["In", "4i", 0.2799, 0, 0.9374], ["Al", "4i", 0.3891, 0, 0.7201]], "relaxed_in": "r²SCAN", "starting_structure": "a calculated one from the Alexandria database"}, "ground_state": {"method": "r²SCAN", "program": "our DFT code", "energy_above_hull_meV_per_atom": 45, "magnetic_order": "none"}, "notes_on_the_results": {"notes": ["Within 1.5 eV of the Fermi level the density of states, per eV and atom and averaged over about 0.1 eV, is highest (1.22) at −0.50 eV. It stays above half of that from −1.03 to −0.08 eV. Within 1.5 eV of the Fermi level it is lowest (0.24) at the upper end of that range."]}, "run_times": {"this_property": ["Our DFT code, r²SCAN single point with density of states, 2 runs (9 atoms, 256 k-points, 1,575-point k-mesh for the density of states): 58 to 83 s each on 16 vCPUs (AMD EPYC).", "Of these, the runs added for the analysis of the shells (methods run: r²SCAN) used 15 vCPU-minutes.", "Of these, the runs added for the analysis of the Fermi level (methods run: r²SCAN) used 22 vCPU-minutes.", "A calculation may also rest on runs that weren't added for it."]}}